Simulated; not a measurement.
{"property": "formation energy and charge levels of a defect in a 2D semiconductor or insulator", "host": "monolayer SnS (puckered)", "formula": "SnS", "defect": "Re on a site of Sn", "symbol": "Re_Sn", "series": ["Atoms on a site of Sn, in monolayer SnS, with what is put in changing", "Monolayers with Re on the site of a cation, with the host changing"], "method": "Plane-wave PAW DFT in our DFT code, on a free-standing monolayer that repeats only in its plane, with no symmetry and no vibrations. r²SCAN+rVV10 made 134 rough relaxations in a cell of 48 sites at one k-point, from different sites, remade bonds, random moves and net spins, and from the lowest neutral shapes among 120 relaxations in a learned potential. The search had no starts from the learned potential PET-MAD. In 3,051 other cases its starts gave a neutral form over 0.1 eV (4% of a typical gap) below the other first starts' in 1.0%, and such a form of another defect in 2.4%. That test covered only neutral states. r²SCAN+rVV10 relaxed the lowest few at each charge in the main cell of 100 sites at Γ, and HSE06, which has no dispersion here, relaxed the lowest few of those, and each charge's shape at the next. r²SCAN+rVV10 also tried HSE06's lowest. rev-vdW-DF2 relaxed only r²SCAN+rVV10's lowest, or failing that HSE06's. Each of these three functionals has its own lattice, which is held. Forces were brought under 0.025 eV/Å. The charges from −2 to +2 were tried. The screened hybrid is a single point on HSE06's structure. It is r²SCAN with a share of exact exchange that follows the sheet's calculated screening, from 10% at short range to 100% at long range. Spin–orbit coupling is only in the values that name it, which are single points with any moment along the normal. Each listed charge's lowest state in the main cell was tested by our DFT code's search for lower electronic states. A charged cell is corrected to a lone defect by our own form of the dielectric-slab correction (after Komsa and others, Phys. Rev. X 4, 031044), with r²SCAN+rVV10's static polarisabilities and the far atoms' potentials.", "lab_check_and_known_error": "This kind missed its lab check for levels, sites and ionisation energies, and passed it for the type of doping. The levels were measured by tunnelling in Mo and W dichalcogenides on substrates, while these sheets are free, and are themselves uncertain by 0.1 to 0.35 eV. With spin–orbit shifts added, HSE06's one-electron levels missed 21 measured depths by 0.30 eV on average (14% of the gap, against a mark of 10%), mostly by being shallower, and ordered 87% of clearly different pairs rightly. Its charge transition levels missed 12 by 0.29 eV (15%), the screened hybrid's by 0.27 (14%), and both ordered only 55% rightly. HSE06 had the measured type of doping in 24 of 26 cases, and the site, shape or spin in 10 of 14, some of them measured on thicker crystals, and two hosts' ionisation energies missed by 3% on average. Before doubtful measurements were set aside those were 25 of 29, 10 of 15 and, for three hosts, 6%. No formation energy was checked against a measurement. In r²SCAN+rVV10, and mostly in Mo and W dichalcogenides, a cell about twice as large moved formation energies and levels by 0.02 eV on average (under 1% of the mean energy or gap), though a shallow carrier's can move by 0.2. In that functional VASP repeated 49 formation energies to 0.02 eV on average (0.7% of their mean size), and 99 levels to under 0.01 eV (0.3% of the gap). In 59 cases from across this kind, a search with three times the starts found an HSE06 state that was over 0.1 eV lower (4% of a typical gap) at 10 of 195 charges, by up to 0.85 eV, though at none in a Mo or W dichalcogenide.", "definitions": "A defect counts as named while its guests stay near their sites and no other atom leaves its own by most of a bond. Other defects of the same atoms, such as swaps, weren't searched in full. Charge transition levels are thermodynamic, between the lowest shapes and spins found at each charge, and include the weakly screened energy of charging a sheet in vacuum. Of the band gaps, only the screened hybrid's and G₀W₀'s have that energy too, so a level just beyond another method's edge (a negative depth) can be inside a free sheet's gap. The screened hybrid's depths can be a few tenths of an eV too large, as its gap is mostly wider than G₀W₀'s and lacks spin–orbit coupling. A substrate or a dielectric would narrow the gap, and make donors and acceptors shallower. A carrier spreads over the cell if its mean weight on the outer half of the atoms is over 60% of that on all. A charge that is only such a carrier isn't counted, and a method that doesn't hold a charge has no value for its levels. A defect that is positive at mid-gap acts as a donor, and one that is negative as an acceptor, while a neutral one may still be a deep trap. There two charges are given where a level lies within 0.1 eV, and a neutral defect's spread carrier counts as given up. The screening length is 2π times the in-plane polarisability. One-electron levels are Kohn–Sham eigenvalues above that method's valence band, aligned by the far atoms with no charge correction. They're among the ten bands on either side of the last filled one, less those that spread over the cell. Without spin or spin–orbit coupling each holds two electrons. HSE06's solid reservoirs have r²SCAN+rVV10's cells, which are scaled to its own minimum unless they hold layers, chains or molecules. In a limit that is rich in one of the host's elements, the monolayer sets the other's, and no further compound is considered. A method in which the monolayer is unstable against its elements has no such limits. Heights count from the bent sheet, and nearest atoms are in Å from the defect's middle, with z along the normal. Moments are Hirshfeld's. A small v is a vacancy.", "notes": ["HSE06 suits metals poorly, so its formation energies that rest on metallic Re are less sure, though the levels don't rest on that. In HSE06, r²SCAN+rVV10 and rev-vdW-DF2 that metal has a cohesion of about 6.8, 8.0 and 8.1 eV an atom.", "Re_Sn(+2) fits the model of its charge poorly, so its correction is less sure.", "Re_Sn(-1) bends or strains the whole cell, so its energy depends on the cell's size.", "Re_Sn(-2) has opposed moments in HSE06, which favours them, so it may be a broken-symmetry stand-in for the true spin state. Its largest moment is 1.5 μB there, and 1.4 in r²SCAN+rVV10.", "Re_Sn(-2) bends or strains the whole cell, so its energy depends on the cell's size.", "The charge +3 wasn't tried, and may be stable too.", "In HSE06 the charge +1 is stable over less than 0.15 eV, which is within the method's error.", "In the screened hybrid the charge -2 is stable over less than 0.15 eV, which is within the method's error."], "host_values": {"lattice_constants_Å": {"HSE06": [3.965, 4.439], "r²SCAN+rVV10": [3.959, 4.353], "rev-vdW-DF2": [4.053, 4.243]}, "bonds_in_HSE06_Å": {"Sn–S": [2.57, 2.66]}, "band_gap_eV": {"HSE06": 2.23, "screened hybrid": 3.08, "r²SCAN+rVV10": 1.87, "rev-vdW-DF2": 1.51, "r²SCAN+rVV10 with spin–orbit coupling": 1.79, "G₀W₀ from r²SCAN, on HSE06's structure": 3.07}, "valence_band_from_the_vacuum_eV": {"HSE06": -5.21, "screened hybrid": -5.67, "r²SCAN+rVV10": -4.95, "rev-vdW-DF2": -4.79, "r²SCAN+rVV10 with spin–orbit coupling": -4.96}, "static_screening_length_in_r²SCAN+rVV10_Å": 79.6, "carriers_trapped_by_the_perfect_sheet": {"about": "In the same cells and methods, the sheet with no defect was searched for a pair of holes or of electrons that traps itself, from joined atoms and broken bonds, and in HSE06 for a single carrier, from a few distortions. A positive depth means that they are lower trapped than in the band, and a negative one that the state is metastable. No barrier to trapping was calculated, and none of this was checked against a measurement.", "states": [{"carriers": "an electron", "structure_in_HSE06": "Of the host's atoms, these have drawn together: S–Sn from 3.37 to 2.67 Å. Of the host's atoms, these have drawn apart: S–Sn from 2.66 to 3.12 Å, S–Sn from 2.66 to 3.15 Å and S–Sn from 2.66 to 3.26 Å. The sheet bends by 0.3 Å across the cell. The largest moment is 0.31 μB, on Sn.", "transition": "(0/-1)", "below_the_conduction_band_eV": {"HSE06": -0.44, "screened hybrid": -0.01}}, {"carriers": "two electrons", "structure_in_HSE06": "Of the host's atoms, these have drawn together: S–Sn from 3.37 to 2.61 Å, S–Sn from 3.37 to 2.69 Å, S–Sn from 3.37 to 2.75 Å and Sn–Sn from 4.16 to 3.01 Å. Of the host's atoms, these have drawn apart: S–Sn from 2.66 to 3.18 Å, S–Sn from 2.66 to 3.24 Å and S–Sn from 2.66 to 3.52 Å. The sheet bends by 0.4 Å across the cell.", "transition": "(0/-2)", "below_the_conduction_band_eV": {"HSE06": -0.16, "screened hybrid": 0.28, "r²SCAN+rVV10": -0.3}}, {"carriers": "a hole", "structure_in_HSE06": "No bond is made or broken. The sheet bends by 0.2 Å across the cell. The largest moment is 0.32 μB, on Sn.", "transition": "(+1/0)", "above_the_valence_band_eV": {"HSE06": -0.15, "screened hybrid": 0.23}}, {"carriers": "two holes", "structure_in_HSE06": "Of the host's atoms, these have drawn together: S–Sn from 3.37 to 2.60 Å (×2). Of the host's atoms, these have drawn apart: S–Sn from 2.66 to 3.47 Å (×2). The sheet bends by 0.5 Å across the cell.", "transition": "(+2/0)", "above_the_valence_band_eV": {"HSE06": -0.08, "screened hybrid": 0.26, "r²SCAN+rVV10": -0.36}}]}, "formation_energy_eV_per_formula_unit": {"HSE06": -0.82, "r²SCAN+rVV10": -0.77, "rev-vdW-DF2": -0.83}}, "formation_energy_when_neutral_eV": {"caution": "Some of these results are doubtful; see the notes after them.", "from hcp Re and α-Sn": {"HSE06": 2.74, "r²SCAN+rVV10": 3.12, "rev-vdW-DF2": 3.37}, "on the two limits": "They are lower bounds, since a guest's own compounds with the host's elements may form first, which can raise them by several eV.", "Sn-rich, with Re from hcp Re": {"HSE06": 2.74, "r²SCAN+rVV10": 3.12, "rev-vdW-DF2": 3.37}, "S-rich, with Re from hcp Re": {"HSE06": 1.93, "r²SCAN+rVV10": 2.35, "rev-vdW-DF2": 2.54}, "notes_on_the_results": {"caution": ["The defect bends or strains the whole cell, so its energies depend on the cell's size, and a substrate would change them."]}}, "charge_with_the_Fermi_level_at_mid_gap": {"HSE06": "0", "screened hybrid": "0", "r²SCAN+rVV10": "0", "rev-vdW-DF2": "+1 or 0"}, "charges_stable_within_the_gap": {"HSE06": [2, 1, 0, -1], "screened hybrid": [2, 0, -1, -2]}, "charge_transition_levels": [{"transition": "(+2/+1)", "caution": "Some of these results are doubtful; see the notes after them.", "from_the_vacuum_eV": {"HSE06": -4.38, "screened hybrid": -4.42, "r²SCAN+rVV10": -4.34, "rev-vdW-DF2": -4.25, "r²SCAN+rVV10 with spin–orbit coupling": -4.36}, "above_the_valence_band_eV": {"HSE06": 0.83, "screened hybrid": 1.25, "r²SCAN+rVV10": 0.62, "rev-vdW-DF2": 0.54, "r²SCAN+rVV10 with spin–orbit coupling": 0.61}, "below_the_conduction_band_eV": {"HSE06": 1.4, "screened hybrid": 1.83, "r²SCAN+rVV10": 1.25, "rev-vdW-DF2": 0.97, "r²SCAN+rVV10 with spin–orbit coupling": 1.18}, "notes_on_the_results": {"caution": ["In the screened hybrid the charge +1 is never the lowest (negative U)."]}}, {"transition": "(+1/0)", "caution": "Some of these results are doubtful; see the notes after them.", "from_the_vacuum_eV": {"HSE06": -4.27, "screened hybrid": -4.51, "r²SCAN+rVV10": -4.29, "rev-vdW-DF2": -4.07, "r²SCAN+rVV10 with spin–orbit coupling": -4.3}, "above_the_valence_band_eV": {"HSE06": 0.94, "screened hybrid": 1.17, "r²SCAN+rVV10": 0.67, "rev-vdW-DF2": 0.72, "r²SCAN+rVV10 with spin–orbit coupling": 0.66}, "below_the_conduction_band_eV": {"HSE06": 1.29, "screened hybrid": 1.92, "r²SCAN+rVV10": 1.2, "rev-vdW-DF2": 0.79, "r²SCAN+rVV10 with spin–orbit coupling": 1.13}, "notes_on_the_results": {"caution": ["In the screened hybrid the charge +1 is never the lowest (negative U)."]}}, {"transition": "(0/-1)", "from_the_vacuum_eV": {"HSE06": -3.33, "screened hybrid": -3.37, "r²SCAN+rVV10": -3.4, "rev-vdW-DF2": -3.54, "r²SCAN+rVV10 with spin–orbit coupling": -3.42}, "above_the_valence_band_eV": {"HSE06": 1.88, "screened hybrid": 2.3, "r²SCAN+rVV10": 1.55, "rev-vdW-DF2": 1.25, "r²SCAN+rVV10 with spin–orbit coupling": 1.55}, "below_the_conduction_band_eV": {"HSE06": 0.36, "screened hybrid": 0.78, "r²SCAN+rVV10": 0.32, "rev-vdW-DF2": 0.26, "r²SCAN+rVV10 with spin–orbit coupling": 0.24}}, {"transition": "(-1/-2)", "from_the_vacuum_eV": {"HSE06": -2.92, "screened hybrid": -3.05, "r²SCAN+rVV10": -2.95, "rev-vdW-DF2": -2.84, "r²SCAN+rVV10 with spin–orbit coupling": -2.98}, "above_the_valence_band_eV": {"HSE06": 2.29, "screened hybrid": 2.62, "r²SCAN+rVV10": 2.0, "rev-vdW-DF2": 1.95, "r²SCAN+rVV10 with spin–orbit coupling": 1.98}, "below_the_conduction_band_eV": {"HSE06": -0.06, "screened hybrid": 0.46, "r²SCAN+rVV10": -0.13, "rev-vdW-DF2": -0.44, "r²SCAN+rVV10 with spin–orbit coupling": -0.2}, "notes_on_the_results": {"caution": ["In HSE06 and the screened hybrid the perfect sheet's own level for trapped electrons is deeper than this one or within 0.2 eV of it, so in this step the defect holds them little better, if at all."]}}, {"transition": "(+2/0)", "from_the_vacuum_eV": {"HSE06": -4.33, "screened hybrid": -4.46, "r²SCAN+rVV10": -4.31, "rev-vdW-DF2": -4.16, "r²SCAN+rVV10 with spin–orbit coupling": -4.33}, "above_the_valence_band_eV": {"HSE06": 0.89, "screened hybrid": 1.21, "r²SCAN+rVV10": 0.64, "rev-vdW-DF2": 0.63, "r²SCAN+rVV10 with spin–orbit coupling": 0.63}, "below_the_conduction_band_eV": {"HSE06": 1.35, "screened hybrid": 1.88, "r²SCAN+rVV10": 1.23, "rev-vdW-DF2": 0.88, "r²SCAN+rVV10 with spin–orbit coupling": 1.15}}], "agreement_of_the_methods": "HSE06, r²SCAN+rVV10 and rev-vdW-DF2 agree on the sign of the formation energy from the elements, and span 0.63 eV, or 19% of the largest. HSE06, screened hybrid, r²SCAN+rVV10 and rev-vdW-DF2 agree on its charge at mid-gap, though a level lies close to there. From the vacuum, the 4 functionals' (+2/+1) levels span 0.17 eV, or 8% of HSE06's gap. From the vacuum, the 4 functionals' (+1/0) levels span 0.44 eV, or 20% of HSE06's gap. From the vacuum, the 4 functionals' (0/-1) levels span 0.21 eV, or 9% of HSE06's gap. From the vacuum, the 4 functionals' (-1/-2) levels span 0.21 eV, or 9% of HSE06's gap. From the vacuum, the 4 functionals' (+2/0) levels span 0.30 eV, or 13% of HSE06's gap.", "states": [{"charge": 2, "method": "HSE06", "net_spin_μB": 3, "structure": "One Re lies 0.68 Å inwards and 0.46 Å sideways from a site of Sn, with 5 S at 2.25, 2.39 (×2) and 2.43 (×2) Å. Around a taken site of Sn, S–S has closed from 3.96 to 3.39 Å. Of the host's atoms, these have drawn together: S–Sn from 3.37 to 2.78 Å (×2). Of the host's atoms, these have drawn apart: S–Sn from 2.66 to 3.61 Å (×2). The sheet bends by 0.3 Å across the cell.", "largest_moments_μB": ["Re 2.02", "S 0.16", "Sn 0.09", "Sn 0.09", "S 0.08", "S 0.08", "S 0.06"], "Bader_charges_e": ["Re +1.30"], "one_electron_levels_in_the_gap_eV": {"HSE06": ["0.04: up, filled, 45% on S, 35% on Sn, 21% on Re", "0.07: up, filled, 53% on S, 34% on Sn, 13% on Re", "0.12: up, filled, 50% on S, 34% on Sn, 16% on Re", "1.84: down, empty, 46% on Re, 28% on S, 26% on Sn", "2.03: down, empty, 37% on Re, 34% on Sn, 28% on S", "2.06: down, empty, 43% on Re, 30% on Sn, 27% on S"], "r²SCAN+rVV10 with spin–orbit coupling": ["0.11: filled", "0.16: filled", "0.24: filled", "1.31: empty", "1.34: empty", "1.59: empty", "1.78: empty"]}, "charge_correction_eV": 1.99, "nearest_atoms": ["Re 0.00 0.00 0.50", "S 1.70 -1.67 0.78", "S -1.70 -1.67 0.78", "S 0.00 0.09 -1.76", "S -1.65 1.77 0.75", "S 1.65 1.77 0.75", "Sn -2.13 1.87 -1.81", "Sn 2.14 1.87 -1.81", "Sn 0.00 3.80 1.25", "Sn -1.97 -2.65 -1.64", "Sn 1.97 -2.65 -1.64", "Sn 3.94 -0.25 1.22", "Sn -3.94 -0.25 1.22"], "next_states_found": [{"higher_by_eV": {"HSE06": 0.44}, "net_spin_μB": 1, "structure": "One Re lies 0.69 Å inwards and 0.46 Å sideways from a site of Sn, with 5 S at 2.24, 2.38 (×2) and 2.42 (×2) Å. Around a taken site of Sn, S–S has closed from 3.96 to 3.37 Å. Of the host's atoms, these have drawn together: S–Sn from 3.37 to 2.79 Å (×2). Of the host's atoms, these have drawn apart: S–Sn from 2.66 to 3.61 Å (×2). The sheet bends by 0.3 Å across the cell."}]}, {"charge": 1, "method": "HSE06", "net_spin_μB": 2, "structure": "One Re lies 0.70 Å inwards and 0.38 Å sideways from a site of Sn, with 5 S at 2.26, 2.43 (×2) and 2.45 (×2) Å. Around a taken site of Sn, S–S has closed from 3.96 to 3.42 Å. Of the host's atoms, these have drawn apart: S–Sn from 2.66 to 3.56 Å and S–Sn from 2.66 to 3.57 Å. The sheet bends by 0.3 Å across the cell.", "largest_moments_μB": ["Re 1.46", "S 0.13", "Sn 0.09", "Sn 0.09"], "Bader_charges_e": ["Re +1.10"], "one_electron_levels_in_the_gap_eV": {"HSE06": ["0.40: up, filled, 37% on S, 34% on Re, 29% on Sn", "0.46: up, filled, 39% on S, 32% on Re, 29% on Sn", "0.67: up, filled, 42% on Re, 34% on S, 24% on Sn", "1.12: down, filled, 49% on Re, 29% on S, 22% on Sn"], "r²SCAN+rVV10 with spin–orbit coupling": ["0.41: filled", "0.56: filled", "0.76: filled", "1.20: filled", "1.65: empty"]}, "charge_correction_eV": 0.48, "nearest_atoms": ["Re 0.00 0.00 0.47", "S 0.00 0.13 -1.79", "S 1.71 -1.70 0.76", "S -1.71 -1.70 0.76", "S 1.63 1.81 0.73", "S -1.63 1.81 0.73", "Sn 2.09 1.87 -1.80", "Sn -2.09 1.88 -1.80", "Sn 3.88 -0.28 1.23", "Sn -1.97 -2.60 -1.64", "Sn -3.88 -0.27 1.23", "Sn 1.97 -2.60 -1.65", "Sn 0.00 3.81 1.26"], "next_states_found": [{"higher_by_eV": {"HSE06": 0.07}, "net_spin_μB": 4, "structure": "One Re lies 0.56 Å inwards and 0.39 Å sideways from a site of Sn, with 5 S at 2.43 (×2), 2.46 (×2) and 2.57 Å. Around a taken site of Sn, S–S has closed from 3.96 to 3.44 Å. Of the host's atoms, these have drawn apart: S–Sn from 2.66 to 3.57 Å (×2). The sheet bends by 0.4 Å across the cell."}, {"higher_by_eV": {"HSE06": 0.12}, "net_spin_μB": 2, "structure": "One Re lies 0.79 Å inwards and 0.52 Å sideways from a site of Sn, with 5 S at 2.36, 2.41 (×3) and 2.45 Å and 1 Sn at 2.90 Å. Around a taken site of Sn, S–S has closed from 3.66 to 3.13 Å and S–S has closed from 3.96 to 3.34 Å. Of the host's atoms, these have drawn together: S–Sn from 3.37 to 2.79 Å. Of the host's atoms, these have drawn apart: S–Sn from 2.66 to 3.53 Å and S–Sn from 2.66 to 3.67 Å. The sheet bends by 0.4 Å across the cell."}]}, {"charge": 0, "method": "HSE06", "net_spin_μB": 3, "structure": "One Re lies 1.11 Å inwards and 1.04 Å sideways from a site of Sn, with 4 S at 2.34, 2.38 (×2) and 2.42 Å and 1 Sn at 2.81 Å. From it, that site's other neighbours are 1 S at 4.14 Å. Of the host's atoms, these have drawn together: S–Sn from 3.37 to 2.62 Å, S–Sn from 3.37 to 2.64 Å (×3), S–Sn from 3.37 to 2.65 Å, S–Sn from 3.37 to 2.67 Å and S–Sn from 3.37 to 2.68 Å, among others. Of the host's atoms, these have drawn apart: S–Sn from 2.66 to 3.18 Å, S–Sn from 2.66 to 3.30 Å, S–Sn from 2.66 to 3.32 Å, S–Sn from 2.66 to 3.35 Å and S–Sn from 2.66 to 3.37 Å (×2), among others. The sheet bends by 0.2 Å across the cell.", "largest_moments_μB": ["Re 2.24", "S 0.18", "S 0.10", "Sn -0.09", "S 0.09", "S 0.09", "Sn 0.09"], "Bader_charges_e": ["Re +0.88"], "one_electron_levels_in_the_gap_eV": {"HSE06": ["0.03: up, filled, 48% on S, 38% on Sn, 14% on Re", "0.16: up, filled, 44% on S, 29% on Re, 28% on Sn", "0.30: up, filled, 47% on S, 33% on Re, 19% on Sn", "0.53: up, filled, 43% on S, 29% on Sn, 27% on Re", "0.36: down, filled, 47% on Sn, 27% on Re, 26% on S"], "r²SCAN+rVV10 with spin–orbit coupling": ["0.03: filled", "0.16: filled", "0.28: filled", "0.44: filled", "0.61: filled", "1.60: empty"]}, "nearest_atoms": ["Re -0.28 0.44 0.23", "S -1.61 -1.50 0.61", "S -1.38 1.87 1.71", "S 1.78 1.57 0.63", "S 0.67 -0.51 -1.79", "Sn -1.75 1.74 -1.79", "S 2.56 -2.51 0.85", "Sn 2.33 1.54 -1.89", "Sn 0.44 3.69 1.47", "Sn -3.78 -0.17 1.23", "Sn -1.84 -2.49 -1.79", "S -3.91 0.28 -1.29", "Sn 4.24 -0.54 1.21"], "next_states_found": [{"higher_by_eV": {"HSE06": 0.36}, "net_spin_μB": 1, "structure": "One Re lies 1.00 Å inwards and 1.19 Å sideways from a site of Sn, with 4 S at 2.24, 2.33, 2.35 and 2.49 Å and 2 Sn at 2.74 and 3.39 Å. From it, that site's other neighbours are 1 S at 4.30 Å. Of the host's atoms, these have drawn together: S–Sn from 3.37 to 2.61 Å, S–Sn from 3.37 to 2.64 Å (×3), S–Sn from 3.37 to 2.65 Å, S–Sn from 3.37 to 2.67 Å and S–Sn from 3.37 to 2.68 Å, among others. Of the host's atoms, these have drawn apart: S–Sn from 2.66 to 3.18 Å (×2), S–Sn from 2.66 to 3.31 Å, S–Sn from 2.66 to 3.35 Å, S–Sn from 2.66 to 3.37 Å (×2) and S–Sn from 2.66 to 3.43 Å, among others. The sheet bends by 0.2 Å across the cell."}, {"higher_by_eV": {"HSE06": 0.51}, "net_spin_μB": 1, "structure": "One Re lies 0.88 Å inwards and 0.47 Å sideways from a site of Sn, with 5 S at 2.37, 2.40, 2.44 (×2) and 2.49 Å and 1 Sn at 2.74 Å. Around a taken site of Sn, S–S has closed from 3.66 to 3.15 Å and S–S has closed from 3.96 to 3.38 Å. Of the host's atoms, these have drawn together: S–Sn from 3.37 to 2.75 Å and S–Sn from 3.37 to 2.81 Å. Of the host's atoms, these have drawn apart: S–Sn from 2.66 to 3.51 Å and S–Sn from 2.66 to 3.71 Å. The sheet bends by 0.4 Å across the cell."}]}, {"charge": -1, "method": "HSE06", "net_spin_μB": 2, "structure": "One S lies 0.66 Å outwards and 0.83 Å sideways from a site of S, with 1 Re at 2.44 Å and 2 Sn at 2.57 and 2.66 Å. From it, that site's other neighbours are 1 Sn at 3.32 Å. One Re lies 1.23 Å inwards and 0.72 Å sideways from a site of S, with 4 S at 2.34, 2.39 (×2) and 2.44 Å and 2 Sn at 2.71 and 2.94 Å. A site of Sn is empty, and around it S–S is 4.26 Å, against 3.96 Å in the perfect sheet. Around a taken site of S, Sn–Sn has closed from 3.96 to 3.23 Å. Those two sites are 2.57 Å apart. Of the host's atoms, these have drawn together: S–Sn from 3.37 to 2.62 Å, S–Sn from 3.37 to 2.63 Å (×2), S–Sn from 3.37 to 2.65 Å, S–Sn from 3.37 to 2.66 Å and S–Sn from 3.37 to 2.67 Å, among others. Of the host's atoms, these have drawn apart: S–Sn from 2.66 to 3.13 Å, S–Sn from 2.66 to 3.26 Å, S–Sn from 2.66 to 3.36 Å, S–Sn from 2.66 to 3.37 Å and S–Sn from 2.66 to 3.39 Å, among others. The sheet bends by 0.3 Å across the cell.", "largest_moments_μB": ["Re 1.62", "S 0.17", "Sn -0.11", "Sn 0.09", "Sn -0.07", "S 0.07"], "Bader_charges_e": ["S -1.02", "Re +0.69"], "one_electron_levels_in_the_gap_eV": {"HSE06": ["0.05: up, filled, 44% on S, 39% on Sn, 17% on Re", "0.26: up, filled, 44% on S, 30% on Re, 25% on Sn", "0.43: up, filled, 46% on S, 30% on Re, 24% on Sn", "0.65: up, filled, 39% on S, 31% on Re, 29% on Sn", "0.29: down, filled, 49% on Sn, 26% on S, 25% on Re", "0.68: down, filled, 38% on S, 34% on Sn, 27% on Re"], "r²SCAN+rVV10 with spin–orbit coupling": ["0.04: filled", "0.14: filled", "0.33: filled", "0.48: filled", "0.56: filled", "0.75: filled", "1.73: empty"]}, "charge_correction_eV": 0.58, "nearest_atoms": ["S 0.38 -0.51 -1.91", "Re -0.47 0.73 0.00", "Sn 1.24 2.01 -2.02", "S -1.79 -1.20 0.48", "S -1.52 2.13 1.56", "S 1.65 1.75 0.48", "Sn 2.04 -2.46 -1.71", "Sn -1.98 1.82 -1.96", "Sn -1.96 -2.28 -1.85", "S 2.31 -2.32 0.85", "Sn 0.37 3.85 1.43", "S -0.12 -4.07 -1.32", "Sn -4.00 0.05 1.08", "S 4.22 -0.06 -1.36", "Sn 4.03 -0.34 1.13"], "next_states_found": [{"higher_by_eV": {"HSE06": 0.2}, "net_spin_μB": 2, "structure": "One S lies 0.26 Å inwards and 1.11 Å sideways from a site of S, with 1 Re at 2.39 Å and 2 Sn at 2.56 and 2.68 Å. From it, that site's other neighbours are 1 Sn at 3.91 Å. One Re lies 1.29 Å inwards and 0.25 Å sideways from a site of Sn, with 4 S at 2.33, 2.37, 2.39 and 2.44 Å and 2 Sn at 2.71 and 3.04 Å. Those two sites are 3.38 Å apart. Of the host's atoms, these have drawn together: S–Sn from 3.37 to 2.65 Å, S–Sn from 3.37 to 2.70 Å (×2), S–Sn from 3.37 to 2.71 Å, S–Sn from 3.37 to 2.72 Å and Sn–Sn from 3.96 to 3.16 Å. Of the host's atoms, these have drawn apart: S–Sn from 2.66 to 3.24 Å, S–Sn from 2.66 to 3.27 Å, S–Sn from 2.66 to 3.30 Å, S–Sn from 2.66 to 3.37 Å and S–Sn from 2.66 to 3.40 Å, among others. The sheet bends by 0.7 Å across the cell."}, {"higher_by_eV": {"HSE06": 0.2}, "net_spin_μB": 0, "structure": "One S lies 0.91 Å outwards and 0.83 Å sideways from a site of S, with 1 Re at 2.47 Å and 3 Sn at 2.60, 2.66 and 2.89 Å. From it, that site's other neighbours are 1 Sn at 2.98 Å. One Re lies 1.17 Å inwards and 0.59 Å sideways from a site of Sn, with 5 S at 2.41, 2.47 (×3) and 2.50 Å and 2 Sn at 2.75 and 2.78 Å. Around a taken site of Sn, S–S has closed from 3.96 to 3.26 Å. Around a taken site of S, Sn–Sn has closed from 3.96 to 3.36 Å. Those two sites are 2.57 Å apart. Of the host's atoms, these have drawn together: S–Sn from 3.37 to 2.71 Å. Of the host's atoms, these have drawn apart: S–Sn from 2.66 to 3.23 Å, S–Sn from 2.66 to 3.28 Å and S–Sn from 2.66 to 3.67 Å. The sheet bends by 0.5 Å across the cell."}]}, {"charge": -2, "method": "HSE06", "net_spin_μB": 1, "structure": "One S lies 0.76 Å outwards and 0.87 Å sideways from a site of S, with 1 Re at 2.46 Å and 2 Sn at 2.56 and 2.70 Å. From it, that site's other neighbours are 1 Sn at 3.35 Å. One Sn lies 0.55 Å outwards and 0.98 Å sideways from a site of Sn, with 2 S at 2.53 and 2.70 Å, 1 Re at 2.95 Å and 1 Sn at 3.16 Å. From it, that site's other neighbours are 1 S at 3.97 Å. One S lies 0.63 Å inwards and 1.09 Å sideways from a site of S, with 1 Re at 2.37 Å and 2 Sn at 2.53 and 2.60 Å. From it, that site's other neighbours are 1 Sn at 3.89 Å. One Re lies 1.22 Å inwards and 0.68 Å sideways from a site of S, with 4 S at 2.30, 2.38 (×2) and 2.46 Å and 2 Sn at 2.70 and 2.95 Å. A site of Sn is empty, and around it S–S is 4.21 Å, against 3.96 Å in the perfect sheet. Around a taken site of S, Sn–Sn has closed from 3.96 to 3.43 Å. Of the host's atoms, these have drawn together: S–Sn from 3.37 to 2.62 Å (×2), S–Sn from 3.37 to 2.63 Å, S–Sn from 3.37 to 2.64 Å, S–Sn from 3.37 to 2.65 Å and S–Sn from 3.37 to 2.66 Å, among others. Of the host's atoms, these have drawn apart: S–Sn from 2.66 to 3.24 Å, S–Sn from 2.66 to 3.30 Å, S–Sn from 2.66 to 3.38 Å, S–Sn from 2.66 to 3.45 Å and S–Sn from 2.66 to 3.49 Å, among others. The sheet bends by 0.5 Å across the cell.", "largest_moments_μB": ["Re 1.52", "Sn -0.44", "S 0.17", "Sn -0.10", "Sn -0.08", "S 0.07", "Sn -0.05"], "Bader_charges_e": ["S -1.03", "Sn +0.77", "S -0.93", "Re +0.70"], "one_electron_levels_in_the_gap_eV": {"HSE06": ["0.27: up, filled, 44% on S, 29% on Sn, 27% on Re", "0.45: up, filled, 46% on S, 34% on Re, 20% on Sn", "0.65: up, filled, 38% on S, 31% on Re, 31% on Sn", "2.07: up, empty, 67% on Sn, 31% on S", "0.18: down, filled, 48% on Sn, 27% on S, 25% on Re", "0.59: down, filled, 38% on S, 38% on Sn, 24% on Re", "1.16: down, filled, 70% on Sn, 27% on S"], "r²SCAN+rVV10 with spin–orbit coupling": ["0.05: filled", "0.30: filled", "0.48: filled", "0.53: filled", "0.73: filled", "0.96: filled", "1.63: empty", "1.69: empty"]}, "charge_correction_eV": 2.15, "nearest_atoms": ["S -0.47 -1.54 -2.22", "Sn 0.31 1.05 -2.25", "S 0.86 0.52 0.17", "Re -1.30 -0.37 -0.22", "Sn -0.03 2.64 1.40", "S -2.16 1.00 1.40", "S -2.62 -2.28 0.26", "Sn 1.19 -3.47 -1.95", "Sn -2.84 0.82 -2.09", "Sn 3.33 3.29 1.36", "Sn -2.82 -3.31 -2.08", "S -0.34 3.64 -0.98", "Sn 3.16 -1.36 0.96", "S 1.44 -3.34 0.61", "S 3.49 -1.23 -1.54", "S 3.35 3.84 -1.12", "S -0.97 -5.08 -1.54", "Sn -4.74 -0.93 0.97", "S 5.08 1.30 0.84", "Sn 5.13 0.75 -1.69"], "next_states_found": [{"higher_by_eV": {"HSE06": 0.01}, "net_spin_μB": 1, "structure": "One S lies 0.14 Å inwards and 1.03 Å sideways from a site of S, with 1 Re at 2.41 Å and 2 Sn at 2.55 and 2.62 Å. From it, that site's other neighbours are 1 Sn at 4.15 Å. One Re lies 1.05 Å inwards and 1.22 Å sideways from a site of Sn, with 4 S at 2.38 (×2), 2.41 and 2.46 Å and 3 Sn at 2.62, 2.86 and 3.42 Å. From it, that site's other neighbours are 1 S at 4.36 Å. Around a taken site of Sn, S–S has closed from 3.66 to 3.18 Å. Those two sites are 3.38 Å apart. Of the host's atoms, these have drawn together: S–Sn from 3.37 to 2.59 Å, S–Sn from 3.37 to 2.61 Å, S–Sn from 3.37 to 2.65 Å, S–Sn from 3.37 to 2.67 Å and S–Sn from 3.37 to 2.68 Å (×2), among others. Of the host's atoms, these have drawn apart: S–Sn from 2.66 to 3.12 Å, S–Sn from 2.66 to 3.14 Å, S–Sn from 2.66 to 3.22 Å (×2), S–Sn from 2.66 to 3.28 Å and S–Sn from 2.66 to 3.30 Å, among others. The sheet bends by 0.3 Å across the cell."}, {"higher_by_eV": {"HSE06": 0.19}, "net_spin_μB": 1, "structure": "One S lies 1.16 Å outwards and 0.49 Å sideways from a site of S, with 1 Re at 2.31 Å and 2 Sn at 2.62 and 2.68 Å. One S lies 0.36 Å inwards and 1.22 Å sideways from a site of S, with 1 Re at 2.47 Å and 2 Sn at 2.56 and 2.61 Å. From it, that site's other neighbours are 1 Sn at 4.15 Å. One Re lies 0.83 Å inwards and 0.71 Å sideways from a site of S, with 4 S at 2.31, 2.41 and 2.46 (×2) Å and 3 Sn at 2.68, 2.80 and 3.43 Å. A site of Sn is empty, and around it S–S is 3.31 Å, against 3.96 Å in the perfect sheet. Of the host's atoms, these have drawn together: S–Sn from 3.37 to 2.68 Å, S–Sn from 3.37 to 2.70 Å and S–Sn from 3.37 to 2.80 Å. Of the host's atoms, these have drawn apart: S–Sn from 2.66 to 3.14 Å, S–Sn from 2.66 to 3.30 Å, S–Sn from 2.66 to 3.56 Å and S–Sn from 2.66 to 3.63 Å. The sheet bends by 0.6 Å across the cell."}]}], "lowest_neutral_shapes_of_the_search": [{"method": "r²SCAN+rVV10, roughly, in the small cell", "above_the_lowest_eV": 0.0, "net_spin_μB": 1, "structure": "One S lies 0.86 Å outwards and 0.72 Å sideways from a site of S, with 1 Re at 2.40 Å and 4 Sn at 2.71 and 2.86 (×3) Å. One Sn lies 0.16 Å inwards and 1.20 Å sideways from a site of Sn, with 3 S at 2.54, 2.64 and 2.66 Å. From it, that site's other neighbours are 2 S at 3.90 and 4.02 Å. One Re lies 1.17 Å inwards and 0.60 Å sideways from a site of Sn, with 5 S at 2.38, 2.41 (×2) and 2.46 (×2) Å and 2 Sn at 2.80 and 2.94 Å. Around a taken site of Sn, S–S has closed from 3.96 to 3.27 Å. Around a taken site of S, Sn–Sn has closed from 3.96 to 3.48 Å. Of the host's atoms, these have drawn together: S–Sn from 3.31 to 2.68 Å and S–Sn from 3.31 to 2.70 Å. Of the host's atoms, these have drawn apart: S–Sn from 2.67 to 3.38 Å and S–Sn from 2.67 to 3.40 Å. The sheet bends by 0.2 Å across the cell."}, {"method": "r²SCAN+rVV10, roughly, in the small cell", "above_the_lowest_eV": 0.04, "net_spin_μB": 1, "structure": "One Sn lies 1.14 Å sideways from a site of Sn, with 3 S at 2.55 and 2.66 (×2) Å. From it, that site's other neighbours are 2 S at 3.85 and 3.94 Å. One Re lies 0.94 Å inwards and 0.57 Å sideways from a site of Sn, with 5 S at 2.35, 2.37, 2.42 (×2) and 2.47 Å and 2 Sn at 2.73 and 3.45 Å. Around a taken site of Sn, S–S has closed from 3.62 to 3.12 Å and S–S has closed from 3.96 to 3.26 Å. Those two sites are 4.36 Å apart, in one plane of atoms. Of the host's atoms, these have drawn together: S–Sn from 3.31 to 2.68 Å, S–Sn from 3.31 to 2.72 Å and S–Sn from 3.31 to 2.79 Å. Of the host's atoms, these have drawn apart: S–Sn from 2.67 to 3.41 Å and S–Sn from 2.67 to 3.48 Å. The sheet bends by 0.3 Å across the cell."}, {"method": "r²SCAN+rVV10, roughly, in the small cell", "above_the_lowest_eV": 0.12, "net_spin_μB": 3, "structure": "One Re lies 1.01 Å inwards and 1.12 Å sideways from a site of Sn, with 4 S at 2.38 (×3) and 2.39 Å and 1 Sn at 2.72 Å. From it, that site's other neighbours are 1 S at 3.95 Å. Of the host's atoms, these have drawn together: S–Sn from 3.31 to 2.70 Å and S–Sn from 3.31 to 2.74 Å. Of the host's atoms, these have drawn apart: S–Sn from 2.67 to 3.35 Å, S–Sn from 2.57 to 3.53 Å and S–Sn from 2.67 to 3.74 Å."}, {"method": "r²SCAN+rVV10, roughly, in the small cell", "above_the_lowest_eV": 0.14, "net_spin_μB": 3, "structure": "One Re lies 1.05 Å inwards and 0.31 Å sideways from a site of Sn, with 4 S at 2.34 (×2), 2.40 and 2.43 Å and 1 Sn at 2.81 Å. Of the host's atoms, these have drawn together: S–Sn from 3.31 to 2.75 Å. Of the host's atoms, these have drawn apart: S–Sn from 2.67 to 3.15 Å and S–Sn from 2.67 to 3.85 Å. The sheet bends by 0.2 Å across the cell."}], "run_times": ["r²SCAN+rVV10 single point in our DFT code (48 atoms): 20 s on 4 vCPUs (AMD EPYC).", "r²SCAN+rVV10 rough relaxations of the search, up to eight in turn, in our DFT code, 25 runs (48 atoms): 123 to 4,506 s each on 4 vCPUs (AMD EPYC 9755).", "relaxations with a learned potential, and not DFT (48 atoms): 3 s on one shared H100.", "r²SCAN+rVV10 single point in our DFT code, 7 runs (100 atoms): 27 to 188 s each on 16 vCPUs (AMD EPYC, AMD EPYC 9755).", "r²SCAN+rVV10 relaxation in our DFT code, 24 runs (100 atoms): 182 to 889 s each on 16 vCPUs (AMD EPYC 9755).", "HSE06 single point in our DFT code (100 atoms): 14 s on one H100.", "HSE06 relaxation in our DFT code, 24 runs (100 atoms): 16 to 65 s each on one H100.", "HSE06 search for a lower electronic state in our DFT code, 7 runs (100 atoms): 32 to 47 s each on one H100.", "r²SCAN+rVV10 search for a lower electronic state in our DFT code, 8 runs (100 atoms): 272 to 609 s each on 16 vCPUs (AMD EPYC 9755).", "screened hybrid single point in our DFT code (100 atoms): 29 s on one H100.", "screened hybrid single point with a search for a lower electronic state in our DFT code, 5 runs (100 atoms): 78 to 112 s each on one H100.", "rev-vdW-DF2 single point in our DFT code (100 atoms): 29 s on 16 vCPUs (AMD EPYC).", "rev-vdW-DF2 relaxation with a search for a lower electronic state in our DFT code, 5 runs (100 atoms): 329 to 445 s each on 16 vCPUs (AMD EPYC 9755).", "r²SCAN+rVV10 spin–orbit single point in our DFT code (100 atoms): 15 s on one H200.", "r²SCAN+rVV10 spin–orbit single point with a search for a lower electronic state in our DFT code, 5 runs (100 atoms): 27 to 45 s each on one H100."]}